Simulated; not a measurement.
{"formula": "Ti8Bi9", "space_group": "P4/nmm", "property": "magnetic ground state among collinear orders", "method": {"name": "r²SCAN", "program": "dft", "known_error": "On metals with no moment on V to Ni or in an f shell in our tests, it told rightly whether a magnet has a net moment or is an antiferromagnet in 4 of 7, gave moments to 7 of 18 that have no magnetic order, and made weak magnets' moments several times too large. Its competing phases and elements may have used any of our builds. Put on one zero, their energies agreed within 0.13 meV per atom in nine of ten, but about one magnetic run in fifty ended in another state."}, "notes": ["The moments are spins alone, and a site's is that within a sphere whose radius is about 0.4 of its atom's shortest bond.", "A label such as Ti1 counts that element's sites, in the structure's order.", "The values with spin–orbit coupling rest on a further run, with no atom moved and the spins started along c. All the others leave it out.", "r²SCAN can give a metal moments that are too large, or that the real one lacks, and can choose the wrong order."], "caution": "Some of these results are doubtful; see the notes after them.", "values": {"magnetic_order": "antiferromagnetic", "kind_of_order_is_decided_in_this_method": false, "net_moment_μB_per_formula_unit": 0.0, "site_moments_μB": {"Ti1": [0.91, -0.91], "Ti2": [0.46, -0.46], "Ti3": [0.44, -0.44], "Ti4": [0.47, -0.47], "Bi1": [0.03, -0.03]}, "with_spin_orbit": {"sizes_of_spin_moments_μB": {"Ti": {"from": 0.49, "to": 0.91}}}, "without_it_on_the_same_k_points": {"sizes_of_spin_moments_μB": {"Ti": {"from": 0.44, "to": 0.92}}}, "list_of_orders": [{"order": "the ground state's order (spins opposed in half of the Ti3–Ti4 pairs at 3.02 Å, all of the Ti1–Ti2 pairs at 3.64 Å, half of the Ti1–Ti3 pairs at 3.69 Å and half of the Ti2–Ti3 pairs at 5.60 Å)", "energy_meV_per_magnetic_atom": -1.9}, {"order": "spins opposed in all of the Ti2–Ti3 pairs at 5.60 Å (0.5 μB on only 3/8 of the Ti)", "energy_meV_per_magnetic_atom": -0.5}, {"order": "spins opposed in none of the Ti3–Ti4 pairs at 3.02 Å and all of the Ti1–Ti3 pairs at 3.69 Å (0.2 to 0.5 μB on only 7/8 of the Ti)", "energy_meV_per_magnetic_atom": 0}]}, "structure": {"origin_choice": 2, "cell": {"a": 10.294, "c": 7.429}, "sites": [["Ti", "2c", 0.25, 0.25, 0.0799], ["Ti", "2c", 0.25, 0.25, 0.5798], ["Ti", "4d", 0, 0, 0], ["Ti", "8i", 0.25, 0.6102, 0.1541], ["Bi", "2b", 0.75, 0.25, 0.5], ["Bi", "8i", 0.25, 0.0118, 0.8127], ["Bi", "8j", 0.0853, 0.0853, 0.3472]], "relaxed_in": "r²SCAN", "starting_structure": "a calculated one from the Materials Project"}, "ground_state": {"method": "r²SCAN", "program": "dft", "energy_above_hull_meV_per_atom": 0}, "notes_on_the_results": {"notes": ["By their coarse meshes of k-points, the list's energies can be several meV off.", "The magnetic order is undecided, since the lowest states are too close to rank with confidence. One of them has a net moment of 1.4 μB per formula unit, and the values are for another. Spins are parallel out to 2.88 Å, and opposed in all of the Ti4–Ti4 pairs at 3.06 Å and in half of the Ti1–Ti2 pairs at 3.71 Å. That leaves out the Ti atoms with smaller moments.", "This is the lowest state found from 68 collinear starts. The list's distances and energies, per magnetic atom, are from rougher runs with fewer k-points, on the structure relaxed from parallel spins. With the two compared states relaxed and with the full k-points, this state lies 4.9 meV per magnetic atom below the state that parallel spins led to. Some spins of a parallel start turned over by themselves, so there is no relaxed parallel state to compare with. One of the rougher runs did end with its spins parallel (0.2 to 0.5 μB on only half of the Ti), at +1.1 on the list's scale. The list leaves out further states, from +0.5 up. The atoms that count as magnetic here are 3/4 of the Ti."]}}